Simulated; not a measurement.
{"film": "amorphous InGaZnO₄ of low density (5.53 g/cm³)", "defect": "an oxygen vacancy", "method": "Plane-wave PAW DFT in VASP 6.6.1, with the potentials In_d, Ga_d_GW, Zn, O and H, at 450 eV, in a periodic amorphous cell of about 72 metal atoms, made self-consistent at the one k-point (¼, ¼, ¼). Each run begins with a rough one in PBEsol, which in a charged cell gives a BRMIX warning, as it starts from neutral atoms. Every run is a single point at a structure that r²SCAN relaxed in our DFT code, in a cell that a learned potential had quenched. A defect's structure is a minimum from a search about one site. It needn't be the lowest there, nor its charge the stable one. The cell has one defect for about 100 O, and a uniform background cancels any charge. Its O are matched to the perfect film's by the least movement, which also names any vacant site, and a distance from the defect is from the nearest of that site and its H. r²SCAN and LAK are meta-GGAs, and HSE06 is a screened hybrid. A shift is a core electron's binding energy, as XPS sees it, less its element's mean in the perfect cell. An initial-state shift has no hole, and is that of the depth of r²SCAN's 1s level, for the metals too. A shift with the hole comes from the cost in total energy of taking an electron from one atom's O 1s, In 3d, Ga 2p or Zn 2p shell and out of the cell, while the valence electrons relax, without spin, and the atoms and the other core electrons are held. That cost less the 1s level's depth is set against its mean over eight O, or two atoms of that metal, drawn at random from the perfect cell, and the difference is added to the initial-state shift. A defect's cell is aligned with the perfect one on the levels of the half of the atoms that lie furthest from the defect. The atoms described are any hydroxyl's O, the nearest metal to any H on metal and, where electrons are trapped, the nearby metal or pair of metals whose spheres gain most s electrons in r²SCAN. Beside an H, those must also match the metals that hold the electrons in our DFT code. If that leaves no O or no metal, the most changed one is added, which is that within 4 Å whose 1s level the defect moves most, up or down. In, Ga and Zn count as bonded to O within 2.65, 2.35 and 2.5 Å, and to H within 2.45, 2.2 and 2.25, and H to O within 1.3.", "film's_making": "The film is modelled by 8 cubic, periodic and stoichiometric cells of 168 atoms, with no surface and no hydrogen of their own. A learned potential cooled each from a melt, at 10 K/ps from 1,900 to 700 K, in a swollen box that it then released, which left it less dense, with wider voids. r²SCAN relaxed the cells to zero pressure, though a cube keeps a shear stress of about 1 GPa, and aged them: it put a vacancy (neutral, and +2) or a proton at each O, or a hydride beside each metal atom, relaxed, undid that and relaxed again, and kept any form that was over 0.04 eV lower with no O–O or metal–metal bond. A wider search can still find lower ones. A sputtered or ALD film isn't made so, and its structure may differ.", "known_errors": "An initial-state shift can have the wrong sign beside a defect: in our first 450 or so defects, r²SCAN's hole added 0.4 to 1.0 eV at a hydroxyl, and took 0.3 to 1.0 eV from a metal with trapped electrons, 0.2 ± 0.1 from a hydride's metal and 0.1 ± 0.2 from an O beside a vacancy. Beside a charged defect that was alone, with no free carriers, the shifts would be roughly 0.2 eV higher for each positive charge and lower for each negative one, which can be 100% of them, and that isn't added. The few drawn atoms leave the zero of the shifts with a hole unsure by about 0.04 eV, or 8% of a shift of 0.5 eV. In five defects' cells, a cutoff of 600 eV or four k-points moved r²SCAN's shifts by at most 0.01 eV, or 2% of their mean size. Between gases, such shifts were within about 5% of those of PySCF with all electrons, though each metal had only two or three gases. No larger cell was tried, and no second code has repeated a film.", "lab_check": "Against hydroxyls' measured O 1s shifts in eight crystalline hydroxides and oxyhydroxides, r²SCAN's were 14% (0.16 eV) off on average, mostly too small, which passes our bar of 25%. LAK's and HSE06's were 12% off. In amorphous InGaZnO₄, ZnGa₂O₄ and ZnAl₂O₄, seven separations of O 1s from a metal's line, less the same in that metal's own oxide, were 92% (0.23 eV) off in r²SCAN, which misses that bar, though the sources themselves scatter by 0.1 to 0.3 eV. The shifts of metal–metal bonds in GaSe and InSe had the right sign and were 33% too small, but are too few for a test. No shift at a vacancy or a hydride was checked.", "series": "XPS shifts: oxygen vacancies in amorphous InGaZnO₄ of low density (5.53 g/cm³)", "cell": {"name": "cell 7, site 120", "atoms_with_no_defect": "In24 Ga24 Zn24 O96", "side_Å": 13.14, "film's_density_g/cm³": 5.53}, "charge": "0", "metals_about_the_vacant_site_in_the_perfect_film": "In2Ga2", "atoms_within_4_Å_of_the_defect_or_described_below,_by_their_numbers_in_this_cell,_xyz_in_Å": "the vacant site: 0.00 0.00 0.00; Ga 43: -0.34 -1.30 1.04; In 15: -1.48 0.13 -1.03; O 95: 2.04 0.76 -0.98; In 17: 1.05 2.14 0.17; O 90: 1.04 -2.15 0.11; Ga 37: 1.92 -1.09 -1.14; O 150: -1.34 2.29 -0.02; O 126: -0.25 -1.10 2.89; O 140: 0.46 2.22 2.13; O 149: -1.62 -2.10 -1.90; In 2: -1.62 1.92 2.09; O 161: -1.62 -2.73 0.83; O 144: -2.75 0.20 2.14; O 116: -1.63 0.79 -3.00; O 107: -3.49 -0.47 -0.55; O 78: 1.48 -1.65 -2.81; Zn 52: -0.31 -2.15 -3.31", "atoms": [{"line": "O 1s of atom 116", "is": "the most changed O within 4 Å", "neighbours_(and_how_many_O_each_metal_has)": "Ga at 1.94 Å (5 O), In at 2.08 Å (4 O), In at 2.19 Å (6 O)", "from_the_defect_Å": 3.5, "in_the_perfect_film": "Ga at 1.98 Å (5 O), In at 2.08 Å (5 O), In at 2.24 Å (6 O), Zn at 2.30 Å (5 O)", "moved_from_there_Å": 0.27, "initial-state_shift_in_r²SCAN_eV": -0.28, "of_which_the_change_from_the_perfect_film_eV": -0.61, "shift_with_the_hole_eV": {"r²SCAN": -0.47, "LAK": -0.44, "HSE06": -0.5}}, {"line": "In 3d of atom 15", "is": "a metal with a share of the trapped electrons", "neighbours": "O at 2.08, 2.16, 2.38 and 2.40 Å; nearest metal Ga at 2.76 Å", "from_the_defect_Å": 1.81, "in_the_perfect_film": "O at 2.07, 2.08, 2.11, 2.16 and 2.49 Å; nearest metal Zn at 3.18 Å", "moved_from_there_Å": 0.39, "s_electrons_gained_in_r²SCAN": 0.14, "initial-state_shift_in_r²SCAN_eV": 0.25, "of_which_the_change_from_the_perfect_film_eV": -0.17, "shift_with_the_hole_eV": {"r²SCAN": -0.33, "LAK": -0.32, "HSE06": -0.38}}, {"line": "Ga 2p of atom 43", "is": "a metal with a share of the trapped electrons", "neighbours": "O at 1.86, 1.87 and 1.94 Å; nearest metal In at 2.76 Å", "from_the_defect_Å": 1.69, "in_the_perfect_film": "O at 1.82, 1.88, 1.89 and 1.90 Å; nearest metal Ga at 3.01 Å", "moved_from_there_Å": 0.25, "s_electrons_gained_in_r²SCAN": 0.07, "initial-state_shift_in_r²SCAN_eV": 0.2, "of_which_the_change_from_the_perfect_film_eV": -0.05, "shift_with_the_hole_eV": {"r²SCAN": -0.46, "LAK": -0.48, "HSE06": -0.46}}], "other_atoms_within_4_Å": {"columns": "the atom (and its neighbours), its distance from the defect in Å, its initial-state shift in r²SCAN, and the change in that from the perfect film, in eV", "rows": ["O 95 (InGaZn) 2.38 0.23 0.25", "In 17 (5 O) 2.39 0.28 0.16", "O 90 (Ga2, was InGa3) 2.39 -0.11 -0.25", "Ga 37 (4 O, was 5 O) 2.48 -0.15 -0.19", "O 150 (In3Ga, was In2Ga) 2.65 0.00 0.11", "O 126 (InGaZn) 3.10 -0.24 -0.13", "O 140 (In3) 3.11 -0.18 0.08", "O 149 (In2Zn2) 3.26 -0.36 0.04", "In 2 (5 O) 3.27 -0.01 0.05", "O 161 (In2GaZn) 3.28 0.02 -0.12", "O 144 (In3) 3.49 -0.33 -0.22", "O 107 (In2GaZn) 3.57 0.02 -0.16", "O 78 (InGaZn) 3.58 -0.59 0.10", "Zn 52 (4 O, was 5 O) 3.96 -0.23 0.12"]}, "initial-state_shifts_in_r²SCAN_of_the_cell's_95_O": {"mean_change_from_the_perfect_film_of_the_11_within_4_Å_eV": -0.08, "greatest_eV": {"here": 0.71, "at_the_same_sites_in_the_perfect_film": 0.65}, "number_over_+0.8_eV": {"here": 0, "at_the_same_sites_in_the_perfect_film": 0}}, "mean_seconds_for_one_hole_on_16_vCPUs,_with_the_last_two_starting_from_r²SCAN's_orbitals": {"the start in PBEsol": 255, "r²SCAN": 403, "LAK": 559, "HSE06": 2725}, "run_times": ["r²SCAN ground state, with core levels and field gradients, in VASP, 2 runs (167 to 168 atoms): 669 to 681 s each on 16 vCPUs (Intel Xeon).", "single points with a core hole in r²SCAN, then LAK, then HSE06, in VASP, 3 runs (167 atoms): 3,603 to 4,351 s each on 16 vCPUs (Intel Xeon).", "LAK ground state, with core levels and field gradients, in VASP (167 atoms): 790 s on 16 vCPUs (AMD EPYC).", "HSE06 ground state, with core levels and field gradients, in VASP (167 atoms): 2,716 s on 16 vCPUs (Intel Xeon)."]}